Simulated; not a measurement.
{"formula": "Sr2Mn2O5", "space_group": "Cmmm", "property": "magnetic ordering temperature, exchange couplings and magnons", "method": {"name": "r²SCAN linear response, with a classical Monte Carlo", "program": "The DFT code and UppASD 6.0.2"}, "notes": ["These values belong to the calculated collinear order, which may well not be the real one, and another order would have others.", "The spins are turned slightly, with all the electrons free to relax, and the energy is mapped on E = −Σ J e·e over pairs of unit vectors, so a positive J favours parallel spins.", "The magnons are from linear spin-wave theory without anisotropy.", "The response leaves out the U with which the crystal was relaxed.", "The Curie–Weiss temperature is much rougher than an ordering temperature, and can have the wrong sign where couplings compete.", "A coupling's neighbours are the number of such pairs that an atom of its first site has, on average.", "With the same couplings, quantum spins S would have mean-field and Curie–Weiss temperatures (S + 1)/S times as large as these classical ones.", "An element's sites are numbered as they come in the structure.", "The remaining notes are on the crystal's structure and ground state.", "In our tests on oxides, the gap in r²SCAN with a U missed measured ones by 0.5 eV on average, and was about as often too wide as too narrow.", "r²SCAN+U can choose the wrong magnetic order, or give one to a crystal that really has none."], "values": {"neel_temperature_K": 366, "mean_field_temperature_K": 542, "curie_weiss_temperature_K": -165, "model_keeps_the_order": true, "magnon_bandwidth_meV": 102, "fastest_magnon_speed_km_per_s": 25, "slowest_magnon_speed_km_per_s": 15, "mean_spins_with_what_they_induce_μB": {"Mn1": 3.96, "Mn2": 3.8}, "chief_couplings": [{"pair": "Mn1–Mn1", "distance_Å": 3.65, "neighbours": 2, "spins": "opposed", "J_meV": -27.6}, {"pair": "Mn1–Mn1", "distance_Å": 5.65, "neighbours": 4, "spins": "opposed", "J_meV": -0.9}, {"pair": "Mn2–Mn2", "distance_Å": 3.65, "neighbours": 2, "spins": "opposed", "J_meV": -45.4}, {"pair": "Mn2–Mn2", "distance_Å": 8.26, "neighbours": 2, "spins": "parallel", "J_meV": -4.3}, {"pair": "Mn1–Mn2", "distance_Å": 3.85, "neighbours": 2, "spins": "opposed", "J_meV": -7.9}, {"pair": "Mn1–Mn2", "distance_Å": 4.13, "neighbours": 2, "spins": "parallel", "J_meV": 22.5}, {"pair": "Mn1–Mn2", "distance_Å": 5.51, "neighbours": 4, "spins": "opposed", "J_meV": 0.6}]}, "measured": ["Measured on Sr2Mn2O5 (Pbam): Néel temperature 375 K (by neutron diffraction, on a powder)."], "structure": {"cell": {"a": 7.709, "b": 8.257, "c": 3.65}, "sites": [["Sr", "4e", 0.25, 0.25, 0], ["Mn", "2c", 0.5, 0, 0.5], ["Mn", "2d", 0, 0, 0.5], ["O", "2a", 0, 0, 0], ["O", "4h", 0.257, 0, 0.5], ["O", "4j", 0, 0.2732, 0.5]], "relaxed_in": "r²SCAN+U (U = 1.7 eV on Mn)", "starting_structure": "a calculated one from the Materials Project"}, "ground_state": {"method": "r²SCAN+U", "program": "dft", "energy_above_hull_meV_per_atom": 66, "magnetic_order": "antiferromagnetic"}, "notes_on_the_results": {"notes": ["In this calculation it is an insulator. The moment on O3 (0.12 μB) counts as induced, and not as a spin. Induced moments are by Hirshfeld's partitioning.", "All of one atom's couplings add up to: Mn1 +125, Mn2 +152 meV. In such a sum each counts as positive where it favours this order. The model fades them out between 7 and 14 Å, and each sum is of the faded ones, though the chief couplings are given whole. In the model, parallel spins lie 91 meV per spin above this order, with the structure held.", "In the model this order is stable against every small turn, so no spiral, canting or other order lies lower.", "The response is on a k-mesh of 125 points, with a smearing of 0.05 eV.", "For Cr, Mn, Fe and Ni, r²SCAN's couplings are usually too strong (judging by Alaei et al., arXiv:2504.15764). Classical spins order too low, which partly hides that in the temperature.", "The remaining notes are on the crystal's structure and ground state.", "The crystal lies 66 meV per atom above another structure of this formula, a measured one (COD 1001352) in space group Pbam."]}, "run_times": {"this_property": ["r²SCAN single point (18 atoms, 4×4×4 k-mesh, spin-polarised, light settings): 47 s on 4 vCPUs (Intel Xeon).", "r²SCAN single point with exchange couplings (18 atoms, 5×5×5 k-mesh, spin-polarised): 1.9 min on 16 vCPUs (Intel Xeon).", "UppASD, classical Heisenberg Monte Carlo temperature scan with the model's ground state and spin waves (4 spins and 380 couplings per cell, supercells of some thousands of spins): 2.1 min on 2 vCPUs (AMD EPYC).", "Together these used 38 vCPU-minutes."]}}